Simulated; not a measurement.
{"formula": "BiAuS2", "space_group": "R-3m", "property": "electric field gradients and quadrupole couplings", "method": {"name": "r²SCAN+rVV10", "program": "dft", "known_error": "These runs use's own PAW data, which differ from the ground state's."}, "notes": ["Spin–orbit coupling is left out, which can move the gradients at and beside Bi and Au. In our tests it moved some heavy elements' by next to nothing, and Bi's in Bi₂Se₃ by over half.", "The remaining notes are on the crystal's structure and ground state.", "Without spin–orbit coupling, the gap in r²SCAN+rVV10 of a compound of Pb, Bi or Po can be far wider than the real one, as it is in PbTe and Bi₂Te₃.", "With spin–orbit coupling a gap in r²SCAN+rVV10 is usually too narrow, so it needn't be nearer the real one than the gap without."], "caution": "The crystal's structure or ground state is in some doubt; see the notes after the results.", "structure": {"cell": {"a": 4.165, "c": 22.36}, "sites": [["Bi", "3a", 0, 0, 0], ["Au", "3b", 0, 0, 0.5], ["S", "6c", 0, 0, 0.3987]], "relaxed_in": "r²SCAN+rVV10", "starting_structure": "a calculated one from the Alexandria database"}, "values": {"sites": {"Bi": {"Vzz_1e21_V_per_m2": 4.26, "asymmetry": 0.0, "Vzz_axis": "along c", "isotope": "209Bi", "quadrupole_coupling_size_MHz": 43.5, "highest_NQR_line_MHz": 7.25}, "Au": {"Vzz_1e21_V_per_m2": -48.3, "asymmetry": 0.0, "isotope": "197Au", "quadrupole_coupling_size_MHz": 638, "highest_NQR_line_MHz": 319}, "S": {"Vzz_1e21_V_per_m2": 4.19, "asymmetry": 0.0, "isotope": "33S", "quadrupole_coupling_size_MHz": 7.03, "highest_NQR_line_MHz": 3.52}}}, "ground_state": {"method": "r²SCAN+rVV10", "program": "dft", "energy_above_hull_meV_per_atom": 91, "magnetic_order": "none"}, "notes_on_the_results": {"notes": ["The gradients are for atoms at rest. Vzz is the tensor's principal value of largest size. A coupling is the size of eQVzz/h, for the isotope's tabulated quadrupole moment Q (Stone, IAEA, INDC(NDS)-0833, 2021, and for Bi arXiv:2503.19488).", "By Löwdin's projections in the DFT code, Bi's p orbital along the axis of Vzz holds 0.70 electrons, and the two across it 0.72 each on average. These counts move charge from anions to cations, so they compare only between sites with like neighbours, and to about 0.03 electron. In our tests an imbalance of under 0.2 electron followed the gradient poorly.", "The gradient at Au is less sure than the known error says. Those of linear gold(I) were 11 to 38% too small, and those of square-planar gold(III) up to 1.9 mm/s off, most of all where the measured one is near zero.", "The remaining notes are on the crystal's structure and ground state.", "Another structure of this formula, one built by analogy with a form of AgBiS₂, in space group P3_221, lies 36 meV per atom below the crystal."]}, "run_times": {"this_property": ["r²SCAN+rVV10 single point with electric field gradients (4 atoms, 392 k-points): 4 s on 4 vCPUs (AMD EPYC).", "r²SCAN+rVV10 single point (4 atoms, 392 k-points): 7 s on 4 vCPUs (AMD EPYC).", "Together these used 44 vCPU-seconds."]}}